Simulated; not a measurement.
{"formula": "Rb2Cr3MoF12", "space_group": "C2/m", "property": "plasma frequency and Fermi velocity", "method": {"name": "r²SCAN+U (U = 1 eV on Cr and 2.7 eV on Mo)", "program": "The DFT code and BoltzTraP2 26.3.1", "known_error": "In our tests on 28 metals, its plasma frequencies missed the measured ones by 13% in the median and were mostly too high, most of all in the magnets Fe and FeSn, at 1.7 and 2.6 times the measured."}, "notes": ["The sums over the Fermi surface are at 300 K, without spin–orbit coupling. The plasma frequency is Drude's, unscreened. All electrons are taken to have one mean free path λ, which isn't calculated. Correlations that make electrons heavier are left out.", "These figures depend on the U, and this method can leave a real Mott insulator metallic.", "These are the figures of the magnetic order that is given, and can change much with that order.", "The remaining notes are on the crystal's structure and ground state.", "r²SCAN+U can choose the wrong magnetic order, or give one to a crystal that really has none.", "With a U, an order of the d orbitals can distort a crystal far more than it really does."], "caution": "Some of these results are doubtful; see the notes after them.", "values": {"plasma_frequency_eV": 0.54, "rms_fermi_velocity_1e5_m_per_s": 2.06, "resistivity_times_mean_free_path_1e-16_ohm_m2": 380, "lowest_plasma_frequency_eV": 0.01, "highest_plasma_frequency_eV": 0.92, "resistivity_times_mean_free_path_along_best_axis_1e-16_ohm_m2": 137, "resistivity_times_mean_free_path_along_worst_axis_1e-16_ohm_m2": null, "spin_polarisation_of_current_percent": 100}, "structure": {"cell": {"a": 12.24, "b": 7.538, "c": 7.624, "beta": 124.22}, "sites": [["Rb", "4i", 0.394, 0, 0.6648], ["Cr", "2a", 0, 0, 0], ["Cr", "4e", 0.25, 0.25, 0], ["Mo", "2c", 0, 0, 0.5], ["F", "4i", 0.1181, 0, 0.39], ["F", "4i", 0.3118, 0, 0.0221], ["F", "8j", 0.1033, 0.2142, 0.6967], ["F", "8j", 0.1319, 0.1914, 0.0852]], "relaxed_in": "r²SCAN+U (U = 1 eV on Cr and 2.7 eV on Mo)", "starting_structure": "a calculated one from the Alexandria database"}, "ground_state": {"method": "r²SCAN+U", "program": "dft", "energy_above_hull_meV_per_atom": 64, "magnetic_order": "ferrimagnetic"}, "notes_on_the_results": {"notes": ["The plasma frequency is 0.92 eV along b, 0.20 at 16° from the normal to the ab plane and 0.01 at 16° from a, with a root mean square of 0.54.", "The resistivity times λ is 137 × 10⁻¹⁶ Ω m² along b, 1800 at 16° from the normal to the ab plane and over 100000 at 16° from a, with a harmonic mean of 380. A product of over 999 isn't given as a value, since it is only rough, and the k-mesh's noise can make it far too low.", "The mean plasma frequency is 0.54 eV for the majority spin and 0.00 eV for the minority spin, which add in squares. In these sums the two spins have 0.04 and 0.00 states per eV and atom. With one relaxation time, the current's spin polarisation is 100%, in favour of the majority spin.", "These figures aren't quite converged: between the two densest k-meshes that were used, the lowest, the middle and the highest plasma frequency differ by 0.01, 0.02 and 0.05 eV, and their root mean square by 6%.", "A plasma frequency under 0.2 eV may be mostly the k-mesh's noise.", "A check of the slopes at some points suggests that the interpolation makes the plasma frequency about 3% too low.", "In this method it has few carriers, whose number rests on a slight overlap of the bands, so these figures are only rough.", "The remaining notes are on the crystal's structure and ground state.", "The crystal's relaxation moved far from the starting structure.", "The crystal's relaxation began in space group R-3m with 18 atoms in the primitive cell, and didn't keep that symmetry.", "The lowest calculated mixture of competing phases rests on the fitted energy of Mo, with which that metal's compounds are usually off by 0.1 eV for each of its atoms, and seldom by over 0.3. Alloys and other metal-rich compounds of Mo are left out in r²SCAN+U, and one of them might lower the mixture.", "The crystal comes out as a metal with its U, which suits insulators: a U favours moments, and an order of charges or orbitals that would open a gap can be missed."]}, "run_times": {"this_property": ["r²SCAN+U single point with band energies, 22 runs (18 atoms, 400 k-points, spin-polarised): from 57 s (bands at 76 k-points) to 6.7 min (bands at 1,056 k-points) on 16 vCPUs (Intel Xeon), summing to 71 min.", "BoltzTraP2, band interpolation and Boltzmann transport, 4 runs (18 atoms, 2 bands): from 2 s (76 irreducible k-points) to 8 s (1,386 irreducible k-points) on 4 vCPUs (AMD EPYC), summing to 16 s.", "BoltzTraP2, band interpolation and Boltzmann transport, 2 runs (18 atoms, 2 bands): 74 s (4,227 irreducible k-points) and 7.3 min (11,740 irreducible k-points) on 32 vCPUs.", "Together these used 23 vCPU-hours."]}}